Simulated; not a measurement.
{"formula": "Ta2BC", "space_group": "Cmcm", "property": "relaxed structure and formation energy", "method": {"name": "r²SCAN", "program": "dft", "known_error": "On alloys and other crystals with few anions or none in our tests, it missed measured formation enthalpies by 0.05 eV per atom and volumes by 1.5% on average. Its competing phases and elements may have used any of our builds. Put on one zero, their energies agreed within 0.13 meV per atom in nine of ten, but about one magnetic run in fifty ended in another state."}, "notes": ["A learned potential took the relaxation's first steps, and DFT finished it. No distortion of lower symmetry was looked for, except any that an order of spins or orbitals brings, so the crystal may be unstable against one.", "The values with spin–orbit coupling rest on a further run, with no atom moved. All the others leave it out.", "The hull is built from a list of measured and predicted phases of these elements, in the same method. Most of those were relaxed by a learned potential and then loosely by DFT, which in a few left the potential's cell as it was.", "In our tests the cohesive energies of 22 transition metals missed by 0.4 eV per atom on average, and a compound carries its elements' errors in proportion.", "The states at the Fermi level are averaged over about 0.1 eV.", "A label such as Ta1 counts that element's sites, in the structure's order.", "The formation energy is relative to bcc Ta, α-rhombohedral B and graphite.", "Our list of phases has no other structure of this formula, so none was compared."], "values": {"formation_energy_eV_per_atom": -0.74, "energy_above_hull_meV_per_atom": 46, "cohesive_energy_eV_per_atom": 8.17, "band_gap_eV": 0.0, "states_at_fermi_level_per_eV_per_atom": 0.32, "unenhanced_sommerfeld_coefficient_mJ_per_K2_per_mol_of_atoms": 0.77, "density_g_per_cm3": 14.11, "volume_Å3_per_atom": 11.32, "magnetic_order": "none", "formation_energy_with_spin_orbit_eV_per_atom": -0.742, "band_gap_with_spin_orbit_eV": 0.0, "states_at_fermi_level_with_spin_orbit_per_eV_per_atom": 0.33, "dimensions_of_bonding": 3, "is_polar": false, "nearest_neighbours_Å": {"B–B": 1.85, "Ta–C": 2.12}, "neighbours": {"Ta1": "1 C at 2.12 Å, 6 B (4 at 2.38 and 2 at 2.40 Å) and 10 Ta at 3.02 to 3.21 Å", "Ta2": "5 C (1 at 2.14 and 4 at 2.24 Å), 1 B at 2.95 Å and 12 Ta at 3.08 to 3.21 Å [TaC₅B octahedron, uneven bonds]", "B": "2 B at 1.85 Å (116° apart) and 6 Ta (4 at 2.38 and 2 at 2.40 Å)", "C": "6 Ta (1 at 2.12, 1 at 2.14 and 4 at 2.24 Å)"}, "lowest_mixture_of_other_formulas": [{"formula": "TaB", "space_group": "Cmcm", "share_of_atoms": 0.5, "formation_energy_eV_per_atom": -0.884, "structure_is_from": "the Materials Project"}, {"formula": "TaC", "space_group": "Fm-3m", "share_of_atoms": 0.5, "formation_energy_eV_per_atom": -0.688, "structure_is_from": "the Materials Project"}], "energy_above_that_mixture_meV_per_atom": 46}, "structure": {"cell": {"a": 3.209, "b": 18.002, "c": 3.134}, "sites": [["Ta", "4c", 0, 0.0719, 0.25], ["Ta", "4c", 0, 0.3088, 0.25], ["B", "4c", 0, 0.4728, 0.25], ["C", "4c", 0, 0.1898, 0.25]], "relaxed_in": "r²SCAN", "before_relaxation": {"source": "a calculated one from the Alexandria database", "space_group": "Cmcm", "cell": {"a": 3.216, "b": 18.16, "c": 3.148}, "sites": [["Ta", "4c", 0, 0.072, 0.25], ["Ta", "4c", 0, 0.3082, 0.25], ["B", "4c", 0, 0.4737, 0.25], ["C", "4c", 0, 0.1896, 0.25]]}}, "notes_on_the_results": {"notes": ["Through its 1 C, Ta1 shares corners with 5 Ta (Ta–C–Ta 91 to 180°). Through its 5 C, Ta2 shares edges with 8 Ta, and corners with 9 Ta (Ta–C–Ta 91 to 180°). That count leaves out B.", "The relaxed crystal is itself among the listed phases, one from Alexandria.", "No lower state came from starting with parallel spins."]}, "run_times": {"relaxation_and_ground_state": ["The learned potential PET-MAD, first guess at the structure, which DFT may not use (8 atoms): 10 s on 4 vCPUs (Intel Xeon).", "r²SCAN single point, 5 runs (8 atoms): from 6 s (336 k-points, spin-polarised, light settings) to 24 s (960 k-points) on 4 vCPUs, summing to 56 s.", "r²SCAN relaxation, 2 runs (8 atoms): 14 s (480 k-points, 8 steps) and 82 s (960 k-points, 4 steps) on 4 vCPUs (AMD EPYC).", "r²SCAN single point with band energies (8 atoms, 528 k-points, bands at 398 k-points): 15 s on 4 vCPUs (Intel Xeon 6975P-C).", "r²SCAN single point with density of states (8 atoms, 243 k-points, 1,944-point k-mesh for the density of states): 12 s on 4 vCPUs (Intel Xeon 6975P-C).", "r²SCAN+SOC single point with density of states (8 atoms, 243 k-points, 1,944-point k-mesh for the density of states): 60 s on 4 vCPUs (Intel Xeon Platinum 8488C).", "Together these used 17 vCPU-minutes."]}}